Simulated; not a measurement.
{"formula": "Y2InGa9", "space_group": "P4/mmm", "property": "optical response and colour of a metal", "method": {"name": "r²SCAN", "program": "dft", "known_error": "In our tests on 21 metals, its reflectance near 633 nm missed the measured one by 4 percentage points in the median, but by 19 to 28 in copper, TiN and AuAl₂, and in an earlier test by 38 in VN."}, "notes": ["The spectrum is that of independent particles, without local fields or spin–orbit coupling. The free electrons' damping isn't calculated, but taken as 0.1 eV. The transitions between bands are smeared by 0.1 eV, and their lifetimes, which would smooth peaks and dips, are left out.", "A reflectance is a flat surface's at normal incidence, and the colour is that of its mirror reflection in daylight. They and ε are means over polarisations. The film is free-standing and has that mean ε, and the sunlight is AM1.5G. The sphere is far smaller than the wavelength, and a value for a range is a mean over photon energy.", "The lowest plasmon is taken as the first energy at which ε₁ rises through zero with an ε₂ under 2, or under 5 if that zero is sharp. The strongest peak of energy loss can lie far higher. Over 8 eV ε₁ often grazes zero, so the plasmon can be many eV wide, and another zero could have counted. Its energy hasn't been tested against measurement."], "structure": {"cell": {"a": 4.238, "c": 13.072}, "sites": [["Y", "2g", 0, 0, 0.3374], ["In", "1a", 0, 0, 0], ["Ga", "1c", 0.5, 0.5, 0], ["Ga", "2e", 0, 0.5, 0.5], ["Ga", "2h", 0.5, 0.5, 0.344], ["Ga", "4i", 0, 0.5, 0.1673]], "relaxed_in": "r²SCAN", "starting_structure": "a calculated one from the Alexandria database"}, "values": {"unscreened_plasma_energy_of_free_electrons_eV": 5.91, "least_unscreened_plasma_energy_over_polarisations_eV": 5.28, "polarisation_of_plasmon_and_onset": "across c", "lowest_plasmon_eV": 13.72, "interband_onset_eV": null, "reflectance_percent": {"450 nm": 79, "550 nm": 81, "633 nm": 81, "650 nm": 81}, "permittivity_at_633_nm": {"ε1": -33, "ε2": 31}, "interband_ε2": {"0.5 eV": 179, "0.75 eV": 106, "1 eV": 81, "1.25 eV": 69, "1.5 eV": 55, "2 eV": 29, "3 eV": 11, "5 eV": 4.2}, "plasmonic_quality_−ε1/ε2_at_633_nm": 1.1, "colour_CIELAB": {"L*": 92, "a*": -1, "b*": 1, "C*": 2}, "sunlight_absorbed_by_an_opaque_piece_percent": 19, "daylight_through_a_10_nm_film_percent": 11, "width_of_hyperbolic_range_eV": 0.0, "absorption_of_a_small_sphere_in_water_um2_per_um3": {"400 to 700 nm": 7.1, "700 to 1350 nm": 1.7}, "mean_interband_ε2_from_800_to_2500_nm": 90}, "ground_state": {"method": "r²SCAN", "program": "dft", "energy_above_hull_meV_per_atom": 129, "magnetic_order": "none"}, "notes_on_the_results": {"notes": ["The free electrons' plasma energy is 5.91 eV (6.2 across c and 5.3 along c). The plasmon is given for light polarised across c, where the crystal conducts best. With the transitions between bands, the lowest plasmon lies at 13.72 eV, where that polarisation's ε₁ rises through zero and ε₂, with the free electrons' part, is 0.12.", "For light polarised across c, the ε₂ of the transitions between bands is already over 1 at 0.3 eV, the lowest energy that is looked at, so no onset is given. A clear window, in which it stays under 1 just above the plasmon, is looked for only where the plasmon lies under 5 eV.", "At 633 nm, depending on the polarisation, it reflects 80% across c and 82% along c, a contrast of 2 points.", "The absorption of a small sphere of it in water has no strong, clear peak between 0.5 and 5 eV, but rises to 80 μm² per μm³ by 5 eV. The sphere's plasmon needs ε₁ near −3.5 and a small ε₂."]}, "run_times": {"this_property": ["r²SCAN single point with independent-particle optics (12 atoms, 256 k-points, 128-point k-mesh for the optics, 158 bands, k·p interpolation between the k-points): 2.8 min on 4 vCPUs (Intel Xeon)."]}}